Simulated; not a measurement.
{"formula": "Ba2CaV2Si4O14", "space_group": "P1", "property": "magnetic ordering temperature, exchange couplings and magnons", "method": {"name": "r²SCAN+U (U = 1 eV on V) fit to collinear orders' energies, with a classical Monte Carlo", "program": "The DFT code and UppASD 6.0.2", "known_error": "On oxides and fluorides with a U it was mostly too low, and came within a quarter of the measured ordering temperature for 7 of 9 in our first test but only 1 of 11 in a second, where it gave 0.1 to 2 times the measured one, and it was far too high for a ferromagnetic iodide."}, "notes": ["These values belong to the calculated collinear order, which may well not be the real one, and another order would have others.", "The couplings are from the energies of collinear orders, with the relaxed crystal held. 18 runs were made, in cells of up to 46 atoms. The k-meshes have 16 to 36 points.", "The model leaves out anisotropy, which can hold a collinear order against a small gain.", "The Curie–Weiss temperature is much rougher than an ordering temperature, and can have the wrong sign where couplings compete.", "A coupling's neighbours are the number of such pairs that an atom of its first site has, on average.", "With the same couplings, quantum spins S would have mean-field and Curie–Weiss temperatures (S + 1)/S times as large as these classical ones.", "With a U the couplings and magnons may still be too strong. Classical spins order too low, which can hide that in the temperature.", "An element's sites are numbered as they come in the structure.", "The remaining notes are on the crystal's structure and ground state.", "In our tests on oxides, the gap in r²SCAN with a U missed measured ones by 0.5 eV on average, and was about as often too wide as too narrow.", "r²SCAN+U can choose the wrong magnetic order, or give one to a crystal that really has none."], "caution": "Some of these results are doubtful; see the notes after them.", "structure": {"cell": {"a": 5.82, "b": 7.223, "c": 8.025, "alpha": 89.93, "beta": 105.9, "gamma": 102.42}, "sites": [["Ba", "1a", 0, 0, 0], ["Ba", "1a", 0.3619, 0.4824, 0.8616], ["Ca", "1a", 0.1858, 0.2658, 0.4064], ["V", "1a", 0.0326, 0.6358, 0.2603], ["V", "1a", 0.2806, 0.8626, 0.5765], ["Si", "1a", 0.5536, 0.7885, 0.2105], ["Si", "1a", 0.6406, 0.2251, 0.2372], ["Si", "1a", 0.7091, 0.2696, 0.6352], ["Si", "1a", 0.7448, 0.7219, 0.6166], ["O", "1a", 0.0336, 0.8132, 0.7016], ["O", "1a", 0.148, 0.9242, 0.3529], ["O", "1a", 0.1647, 0.578, 0.4841], ["O", "1a", 0.2676, 0.6873, 0.1257], ["O", "1a", 0.3864, 0.2895, 0.1834], ["O", "1a", 0.4413, 0.1592, 0.6498], ["O", "1a", 0.5912, 0.8057, 0.7275], ["O", "1a", 0.5966, 0.0074, 0.1516], ["O", "1a", 0.6426, 0.7794, 0.4187], ["O", "1a", 0.6728, 0.4912, 0.6211], ["O", "1a", 0.7202, 0.6886, 0.1242], ["O", "1a", 0.7478, 0.2077, 0.4485], ["O", "1a", 0.8724, 0.3451, 0.1809], ["O", "1a", 0.9452, 0.2565, 0.7848]], "relaxed_in": "r²SCAN+U (U = 1 eV on V)", "starting_structure": "a calculated one from the Alexandria database"}, "values": {"curie_temperature_K": null, "mean_field_temperature_K": null, "curie_weiss_temperature_K": -76, "model_keeps_the_order": false, "magnon_bandwidth_meV": null, "mean_spins_with_what_they_induce_μB": {"V1": 2.0, "V2": 2.0}, "chief_couplings": [{"pair": "V1–V2", "distance_Å": 2.86, "neighbours": 1, "spins": "opposed", "J_meV": -19.4}, {"pair": "V1–V2", "distance_Å": 6.41, "neighbours": 1, "spins": "opposed", "J_meV": -0.1}, {"pair": "V1–V1", "distance_Å": 5.82, "neighbours": 2, "spins": "parallel", "J_meV": -0.07}, {"pair": "V2–V2", "distance_Å": 5.82, "neighbours": 2, "spins": "parallel", "J_meV": -0.11}]}, "ground_state": {"method": "r²SCAN+U", "program": "dft", "energy_above_hull_meV_per_atom": 96, "magnetic_order": "ferrimagnetic"}, "notes_on_the_results": {"notes": ["They are fitted to E = −Σ J e·e over pairs of unit vectors, so a positive J favours parallel spins. There are 7 couplings, out to 6.5 Å, which take in those of longer bonds. Of the couplings, 3 are too small to tell from none, and taken as none. The fit misses the energies by 0.02 meV per spin, where those energies span 20 meV per spin.", "All of one atom's couplings add up to: V1 +19.4, V2 +19.3 meV. In such a sum each counts as positive where it favours this order. In the model, parallel spins lie 20 meV per spin above this order, with the structure held.", "Cooled in UppASD, the model ends in a spiral or canted state, 0.18 meV per spin below this order. That gain is 1.8% of the cooled state's energy. In that state the V2–V2 pairs at 5.82 Å that are parallel in this order have a mean cosine of −1.00, and the V1–V1 pairs at 5.82 Å that are parallel in this order have a mean cosine of −1.00.", "In a classical Monte Carlo (UppASD) it is disordered even at a twenty-fifth of the 76 K of mean field, so no ordering temperature or magnons are given. Its couplings of over a twentieth of the strongest join the spins only into small groups.", "The remaining notes are on the crystal's structure and ground state.", "Its opposed V moments are equal, as in an antiferromagnet, and it counts as ferrimagnetic only because no symmetry relates their sites."]}, "run_times": {"this_property": ["r²SCAN+U single point, 18 runs (spin-polarised): from 17 s (23 atoms, 36 k-points) to 39 s (46 atoms, 18 k-points) on 16 vCPUs (AMD EPYC), summing to 8.1 min.", "UppASD, classical Heisenberg Monte Carlo temperature scan with the model's ground state (2 spins and 4 couplings per cell, supercells of some thousands of spins): 18 s on 16 vCPUs (AMD EPYC).", "Together these used 2.2 vCPU-hours."]}}